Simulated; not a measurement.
{"formula": "Ni6InSi", "space_group": "P4/mmm", "property": "Bader charges", "method": {"name": "r²SCAN, with Bader's analysis of the density", "program": "our DFT code", "known_error": "In our tests on over 100 crystals, our DFT code's and VASP's mean charges of an element differed by 0.01 e in the median, and by about 0.3 e at most, in perchlorates, where our DFT code's match a calculation with all the electrons."}, "notes": ["Sites are numbered by element in the order of the structure's list, and are given only where an element's atoms differ by 0.05 e or more.", "A Bader charge is not an oxidation state: in a salt it's usually smaller, and in an alloy it also counts how the atoms share the space.", "Our own script averages the atoms' charges, and gives any maximum of the density on a bond between two like atoms of a non-metal or metalloid to those atoms.", "Electrons between the atoms, as in an electride, count as an atom's unless the density has a maximum there."], "caution": "The crystal's structure or ground state is in some doubt; see the notes after the results.", "values": {"mean_charges_e": {"Ni": -0.17, "In": 0.55, "Si": 0.46}, "charges_of_unlike_sites_e": {"Ni1": -0.22, "Ni2": -0.06, "Ni3": -0.18}, "mean_basin_volumes_Å3": {"Ni": 11.2, "In": 14.0, "Si": 10.8}}, "structure": {"cell": {"a": 3.603, "c": 7.099}, "sites": [["Ni", "1a", 0, 0, 0], ["Ni", "1b", 0, 0, 0.5], ["Ni", "4i", 0, 0.5, 0.2736], ["In", "1c", 0.5, 0.5, 0], ["Si", "1d", 0.5, 0.5, 0.5]], "relaxed_in": "r²SCAN", "starting_structure": "a calculated one, made by putting other elements into a structure from the Materials Project or the Crystallography Open Database and relaxing it with the learned potential PET-OMat"}, "ground_state": {"method": "r²SCAN", "program": "our DFT code", "energy_above_hull_meV_per_atom": 39, "magnetic_order": "antiferromagnetic", "kind_of_order_is_decided_in_this_method": false}, "notes_on_the_results": {"notes": ["The remaining notes are on the crystal's structure and ground state.", "The magnetic order is undecided, since the lowest states are too close to rank with confidence. DFT often gives a metal weak moments that the real one lacks, so this one's may not be real."]}, "run_times": {"this_property": ["Our DFT code, r²SCAN single point with Bader charges (16 atoms, 484 k-points, spin-polarised): 38 s on 16 vCPUs (AMD EPYC)."]}}